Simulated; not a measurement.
{"material": "LaGa₀.₂₅Sc₀.₇₅O₃/Ba₀.₅Sr₀.₅HfO₃ on Ba₀.₅Sr₀.₅HfO₃(001)", "family": "junctions of perovskite oxides", "design": {"substrate": "Ba0.5Sr0.5HfO3", "face": "001", "first": "LaGa0.25Sc0.75O3", "second": "Ba0.5Sr0.5HfO3"}, "junction": "LaGa₀.₂₅Sc₀.₇₅O₃/Ba₀.₅Sr₀.₅HfO₃ on Ba₀.₅Sr₀.₅HfO₃(001)", "structure": "perovskite", "substrate": "Ba₀.₅Sr₀.₅HfO₃", "face": "(001)", "method": {"program": "dft", "version": "0.2.0 for most permittivities and relaxations of superlattices", "settings": "PAW at 520 eV. Each layer is relaxed in r²SCAN as a strained bulk crystal. Its band edges are those of a dielectric-dependent hybrid, which is PBE0 with its share of exact exchange set once to the inverse of the layer's electronic permittivity in r²SCAN. r²SCAN adds the shifts from a finer k-mesh and from spin–orbit coupling. The potentials at the atoms of an r²SCAN superlattice line up the two layers, whose middles are held while the interfaces relax, and the barriers are the mean of its two interfaces'."}, "check_against_measurements": {"summary": "The barrier for holes was compared with five measured junctions (Schafranek et al., 2011; Treske et al., 2015; Baniecki et al., 2017; Kim et al., 2019; Hoffmann et al., 2026), which are too few for a verdict. Two of the five are photoemission values that their authors think 0.3 and 0.4 eV too small, and two more junctions were left out since laboratories disagree. Its mean error was 0.58 eV in a value, more than the measured values' mean size of 0.34 eV, and 0.43 eV in a change between two junctions, which beats predicting no change (0.73 eV) only through one of the five. Two barriers calculated as 1.1 eV were measured as 0.16 and 0.30 eV, and one calculated as −0.54 eV as 0.15 eV. HSE06, which hadn't been chosen beforehand, did better on the same five, with 0.37 eV in a value and 0.16 eV in a change. The barrier for electrons did worse than predicting no change, with a mean error of 1.2 eV on six junctions, whose values were derived from valence offsets and gaps, or from tunnelling fits that their authors call underestimates (Kim et al., 2017 and 2019; Cho et al., 2021). Alloys and the gaps are unchecked.", "properties": {"barrier for holes": {"bar": "missed, with too few cases, an error in a change of 0.43 eV, against a bar of 0.35 and 0.73 for predicting no change, and an error in a value of 0.58 eV, against a bar of 0.17", "least_change_taken_as_resolved": "0.75 eV"}}, "failed": {"barrier for electrons": "an error in a change of 0.83 eV, against a bar of 0.13 and 0.27 for predicting no change"}}, "warnings": "An alloy is one small ordered cell, the interfaces are undoped, and the atoms don't vibrate. Whether a layer could be grown, or would relax its strain, separate or take another structure, is untested. Each bulk layer keeps a centre of inversion, so a ferroelectric is calculated unpolarised. The superlattice's free planes can polarise. In five junctions with a titanate, barring their moves in the plane changed the r²SCAN line-up by up to 0.05 eV. Relaxed in the DFT code's r²SCAN, eleven alloys' lattice constants lay from 0.1% below to 0.8% above the interpolated ones, so an alloy's strains can be out by that much. Two B cations in equal amounts are in rock-salt order, whose gap may be far from a random alloy's. The layers share an AO plane at one interface and a BO₂ plane at the other, and the barriers are the mean of the two. Those planes leave no charge even where the cations' valences differ, so any electron gas is left out.", "definitions": "The barrier for electrons is the second layer's conduction edge less the first's, and that for holes is the first's valence edge less the second's. Of the four methods, the last is the result, and the only one that the check against measurements speaks of. The substrate only sets the lattice in the plane. Strain is positive under tension, against a lattice that in an alloy is interpolated linearly between calculated ones.", "barriers_from_the_first_layer_into_the_second_eV": {"r²SCAN": {"electrons": -0.35, "holes": 0.314}, "HSE06": {"electrons": -0.729, "holes": 0.329}, "dielectric-dependent hybrid": {"electrons": -0.619, "holes": 0.456}, "that hybrid with spin–orbit coupling": {"electrons": -0.688, "holes": 0.47}}, "calculated_alignment": "staggered (type II)", "layers": [{"material": "LaGa₀.₂₅Sc₀.₇₅O₃", "is_an_ordered_model_of_an_alloy": true, "strains_along_the_cell_vectors_in_the_plane_percent": [2.94, 2.94], "principal_strains_in_the_plane_percent": [2.94, 2.94], "strain_along_the_growth_percent": -2.26, "mean_bonds_A": {"Ga–O": 2.049, "Sc–O": 2.121}, "mean_B_O_B_angles_degrees": {"in the plane": 151.7, "across the plane": 146.9}, "electronic_permittivity_r2scan": 4.63, "share_of_exact_exchange": 0.216, "orbitals_of_the_edges_r2scan": {"valence": {"O 2p": 0.975, "La 5p": 0.008, "La 5d": 0.006, "La 4f": 0.006}, "conduction": {"O 2p": 0.028, "Sc 3d": 0.57, "La 5d": 0.094, "La 4f": 0.305}}, "gap_eV": {"r²SCAN": 4.454, "HSE06": 5.823, "dielectric-dependent hybrid": 6.221, "that hybrid with spin–orbit coupling": 6.218}, "structure_before_relaxing_A": {"symbols": ["O", "O", "O", "O", "O", "O", "O", "O", "O", "O", "O", "O", "Ga", "Sc", "Sc", "Sc", "La", "La", "La", "La"], "cell": [[5.844, 0.0, 0.0], [0.0, 5.844, 0.0], [0.0, 0.0, 7.889556]], "positions": [[1.3149, 1.6071, -0.197251], [4.2369, 1.3149, 0.197251], [1.6071, 4.5291, -0.197251], [4.5291, 4.2369, 0.197251], [0.292182, 0.0, 1.972389], [2.629818, 2.922, 1.972389], [1.3149, 1.6071, 4.142029], [4.2369, 1.3149, 3.747527], [1.6071, 4.5291, 4.142029], [4.5291, 4.2369, 3.747527], [-0.292182, 0.0, 5.917167], [3.214182, 2.922, 5.917167], [0.0, 0.0, 0.0], [2.922, 2.922, 0.0], [0.0, 0.0, 3.944778], [2.922, 2.922, 3.944778], [2.922, 0.0, 1.972389], [0.0, 2.922, 1.972389], [2.922, 0.0, 5.917167], [0.0, 2.922, 5.917167]]}, "structure_after_relaxing_A": {"symbols": ["O", "O", "O", "O", "O", "O", "O", "O", "O", "O", "O", "O", "Ga", "Sc", "Sc", "Sc", "La", "La", "La", "La"], "cell": [[5.844, 0.0, 0.0], [0.0, 5.844, 0.0], [-0.008909, -0.045337, 7.846354]], "positions": [[1.210383, 1.625381, 7.470023], [4.194674, 1.205042, 0.387681], [1.640418, 4.593621, 7.458672], [4.624708, 4.173283, 0.376331], [0.533403, 0.152776, 1.886433], [2.347479, 3.107823, 1.956474], [1.18069, 1.716166, 4.29055], [4.108487, 1.151048, 3.532492], [1.726604, 4.647615, 4.313861], [4.654401, 4.082498, 3.555803], [5.301689, -0.198113, 5.95992], [3.487612, 2.69084, 5.88988], [0.0, 0.0, 0.0], [2.922, 2.922, 0.0], [-0.004454, -0.022668, 3.923177], [2.917546, 2.899332, 3.923177], [2.966783, -0.245698, 1.933988], [-0.034858, 2.652431, 1.929872], [2.868308, 0.200361, 5.912365], [0.02595, 3.146233, 5.916482]]}}, {"material": "Ba₀.₅Sr₀.₅HfO₃", "is_an_ordered_model_of_an_alloy": true, "strains_along_the_cell_vectors_in_the_plane_percent": [0.0, 0.0], "principal_strains_in_the_plane_percent": [0.0, 0.0], "strain_along_the_growth_percent": 0.06, "mean_bonds_A": {"Hf–O": 2.083}, "mean_B_O_B_angles_degrees": {"in the plane": 167.6, "across the plane": 164.3}, "electronic_permittivity_r2scan": 4.21, "share_of_exact_exchange": 0.237, "orbitals_of_the_edges_r2scan": {"valence": {"O 2p": 0.997}, "conduction": {"O 2p": 0.016, "Hf 5d": 0.984}}, "gap_eV": {"r²SCAN": 4.418, "HSE06": 5.423, "dielectric-dependent hybrid": 6.058, "that hybrid with spin–orbit coupling": 6.0}, "structure_before_relaxing_A": {"symbols": ["O", "O", "O", "O", "O", "O", "O", "O", "O", "O", "O", "O", "Hf", "Hf", "Hf", "Hf", "Ba", "Sr", "Ba", "Sr"], "cell": [[5.844, 0.0, 0.0], [0.0, 5.844, 0.0], [0.0, 0.0, 8.264]], "positions": [[1.3149, 1.6071, -0.206617], [4.2369, 1.3149, 0.206617], [1.6071, 4.5291, -0.206617], [4.5291, 4.2369, 0.206617], [0.292177, 0.0, 2.066], [2.629823, 2.922, 2.066], [1.3149, 1.6071, 4.338617], [4.2369, 1.3149, 3.925383], [1.6071, 4.5291, 4.338617], [4.5291, 4.2369, 3.925383], [-0.292177, 0.0, 6.198], [3.214177, 2.922, 6.198], [0.0, 0.0, 0.0], [2.922, 2.922, 0.0], [0.0, 0.0, 4.132], [2.922, 2.922, 4.132], [2.922, 0.0, 2.066], [0.0, 2.922, 2.066], [2.922, 0.0, 6.198], [0.0, 2.922, 6.198]]}, "structure_after_relaxing_A": {"symbols": ["O", "O", "O", "O", "O", "O", "O", "O", "O", "O", "O", "O", "Hf", "Hf", "Hf", "Hf", "Ba", "Sr", "Ba", "Sr"], "cell": [[5.844, 0.0, 0.0], [0.0, 5.844, 0.0], [0.0, 0.0, 8.269036]], "positions": [[1.339058, 1.582951, 7.994732], [4.294497, 1.372496, 0.001668], [1.549503, 4.471504, 8.267368], [4.504942, 4.261049, 0.274304], [0.161336, 0.234651, 2.067259], [2.685296, 2.762743, 2.067259], [1.339058, 1.582951, 4.408822], [4.294497, 1.372496, 4.13285], [1.549503, 4.471504, 4.136186], [4.504942, 4.261049, 3.860214], [5.682664, -0.234651, 6.201777], [3.158704, 3.081257, 6.201777], [-0.0, -0.0, 0.0], [2.922, 2.922, 0.0], [-0.0, -0.0, 4.134518], [2.922, 2.922, 4.134518], [2.949366, -0.027577, 2.067259], [0.038569, 2.882416, 2.067259], [2.894634, 0.027577, 6.201777], [-0.038569, 2.961584, 6.201777]]}}], "superlattice": {"thicknesses_A": {"Ba₀.₅Sr₀.₅HfO₃": 22.7, "LaGa₀.₂₅Sc₀.₇₅O₃": 25.5}, "atoms_held": [1, 3, 6, 8, 11, 14, 17, 20, 23, 26, 29, 31, 34, 36, 39, 42, 45, 48, 51, 53, 56, 59, 63, 66, 70, 73, 76, 79, 82, 85, 89, 92, 95, 98, 102, 105, 108, 111, 115, 118], "structure_before_relaxing_A": {"symbols": ["O", "O", "O", "O", "O", "O", "O", "O", "O", "O", "O", "O", "O", "O", "O", "O", "O", "O", "O", "O", "O", "O", "O", "O", "O", "O", "O", "O", "O", "O", "O", "O", "O", "Hf", "Hf", "Hf", "Hf", "Hf", "Hf", "Hf", "Hf", "Hf", "Hf", "Hf", "Ba", "Ba", "Ba", "Sr", "Sr", "Sr", "Ba", "Ba", "Sr", "Sr", "Sr", "O", "O", "O", "O", "O", "O", "O", "O", "O", "O", "O", "O", "O", "O", "O", "O", "O", "O", "O", "O", "O", "O", "O", "O", "O", "O", "O", "O", "O", "O", "O", "O", "O", "O", "O", "O", "O", "O", "O", "Ga", "Ga", "Ga", "Sc", "Sc", "Sc", "Sc", "Sc", "Sc", "Sc", "Sc", "Sc", "Sc", "La", "La", "La", "La", "La", "La", "La", "La", "La", "La", "La", "La", "La"], "cell": [[5.844, 0.0, 0.0], [0.0, 5.844, 0.0], [-0.028954, -0.147345, 48.2405]], "positions": [[1.310104, 1.435606, 47.966196], [1.339058, 1.582951, 7.994732], [1.339058, 1.582951, 16.263768], [4.294497, 1.372496, 8.270704], [4.294497, 1.372496, 16.53974], [1.520549, 4.324159, 48.238832], [1.549503, 4.471504, 8.267368], [1.549503, 4.471504, 16.536404], [4.504942, 4.261049, 8.54334], [4.504942, 4.261049, 16.812376], [0.161336, 0.234651, 2.067259], [0.161336, 0.234651, 10.336295], [0.161336, 0.234651, 18.605331], [2.685296, 2.762743, 2.067259], [2.685296, 2.762743, 10.336295], [2.685296, 2.762743, 18.605331], [1.339058, 1.582951, 4.408822], [1.339058, 1.582951, 12.677858], [1.339058, 1.582951, 20.946894], [4.294497, 1.372496, 4.13285], [4.294497, 1.372496, 12.401886], [4.294497, 1.372496, 20.670922], [1.549503, 4.471504, 4.136186], [1.549503, 4.471504, 12.405222], [1.549503, 4.471504, 20.674258], [4.504942, 4.261049, 3.860214], [4.504942, 4.261049, 12.12925], [4.504942, 4.261049, 20.398286], [5.682664, 5.609349, 6.201777], [5.682664, 5.609349, 14.470813], [3.158704, 3.081257, 6.201777], [3.158704, 3.081257, 14.470813], [3.158704, 3.081257, 22.739849], [0.0, 0.0, -0.0], [0.0, 0.0, 8.269036], [0.0, 0.0, 16.538072], [2.922, 2.922, 8.269036], [2.922, 2.922, 16.538072], [0.0, 0.0, 4.134518], [0.0, 0.0, 12.403554], [0.0, 0.0, 20.67259], [2.922, 2.922, 4.134518], [2.922, 2.922, 12.403554], [2.922, 2.922, 20.67259], [2.949366, 5.816423, 2.067259], [2.949366, -0.027577, 10.336295], [2.949366, -0.027577, 18.605331], [0.038569, 2.882416, 2.067259], [0.038569, 2.882416, 10.336295], [0.038569, 2.882416, 18.605331], [2.894634, 0.027577, 6.201777], [2.894634, 0.027577, 14.470813], [5.805431, 2.961584, 6.201777], [5.805431, 2.961584, 14.470813], [5.805431, 2.961584, 22.739849], [1.217065, 1.659384, 24.325107], [1.208156, 1.614047, 32.171461], [1.199247, 1.56871, 40.017815], [4.192447, 1.193708, 25.089119], [4.183538, 1.148371, 32.935473], [4.174629, 1.103034, 40.781827], [4.194674, 1.205042, 0.387681], [1.6471, 4.627624, 24.313756], [1.638191, 4.582287, 32.16011], [1.629282, 4.53695, 40.006464], [4.622481, 4.161949, 25.077769], [4.613572, 4.116612, 32.924123], [4.604663, 4.071275, 40.770477], [4.624708, 4.173283, 0.376331], [0.531176, 0.141442, 26.587871], [0.522267, 0.096105, 34.434225], [0.513358, 0.050768, 42.280579], [2.345252, 3.096489, 26.657912], [2.336343, 3.051152, 34.504266], [2.327434, 3.005815, 42.35062], [1.178463, 1.704832, 28.991988], [1.169554, 1.659495, 36.838342], [1.160645, 1.614158, 44.684696], [4.10626, 1.139714, 28.23393], [4.097351, 1.094377, 36.080284], [4.088442, 1.04904, 43.926638], [1.724377, 4.636281, 29.015299], [1.715468, 4.590944, 36.861653], [1.706559, 4.545607, 44.708007], [4.652174, 4.071164, 28.257241], [4.643265, 4.025827, 36.103595], [4.634356, 3.98049, 43.949949], [5.308371, 5.67989, 22.815004], [5.299462, 5.634553, 30.661358], [5.290553, 5.589216, 38.507712], [5.281644, 5.543879, 46.354066], [3.485385, 2.679506, 30.591318], [3.476476, 2.634169, 38.437672], [3.467567, 2.588832, 46.284026], [-0.002227, -0.011334, 24.701438], [-0.011136, -0.056671, 32.547792], [-0.020045, -0.102008, 40.394146], [2.919773, 2.910666, 24.701438], [2.910864, 2.865329, 32.547792], [2.901955, 2.819992, 40.394146], [2.922, 2.922, 0.0], [-0.006681, -0.034002, 28.624615], [-0.01559, -0.079339, 36.470969], [-0.024499, -0.124676, 44.317323], [2.915319, 2.887998, 28.624615], [2.90641, 2.842661, 36.470969], [2.897501, 2.797324, 44.317323], [2.964556, 5.586968, 26.635426], [2.955647, 5.541631, 34.48178], [2.946738, 5.496294, 42.328134], [5.806915, 2.641097, 26.63131], [5.798006, 2.59576, 34.477664], [5.789097, 2.550423, 42.324018], [2.87499, 0.234364, 22.767449], [2.866081, 0.189027, 30.613803], [2.857172, 0.14369, 38.460157], [2.848263, 0.098353, 46.306511], [0.023723, 3.134899, 30.61792], [0.014814, 3.089562, 38.464274], [0.005905, 3.044225, 46.310628]]}, "structure_after_relaxing_A": {"symbols": ["O", "O", "O", "O", "O", "O", "O", "O", "O", "O", "O", "O", "O", "O", "O", "O", "O", "O", "O", "O", "O", "O", "O", "O", "O", "O", "O", "O", "O", "O", "O", "O", "O", "Hf", "Hf", "Hf", "Hf", "Hf", "Hf", "Hf", "Hf", "Hf", "Hf", "Hf", "Ba", "Ba", "Ba", "Sr", "Sr", "Sr", "Ba", "Ba", "Sr", "Sr", "Sr", "O", "O", "O", "O", "O", "O", "O", "O", "O", "O", "O", "O", "O", "O", "O", "O", "O", "O", "O", "O", "O", "O", "O", "O", "O", "O", "O", "O", "O", "O", "O", "O", "O", "O", "O", "O", "O", "O", "O", "Ga", "Ga", "Ga", "Sc", "Sc", "Sc", "Sc", "Sc", "Sc", "Sc", "Sc", "Sc", "Sc", "La", "La", "La", "La", "La", "La", "La", "La", "La", "La", "La", "La", "La"], "cell": [[5.844, 0.0, 0.0], [0.0, 5.844, 0.0], [-0.028954, -0.147345, 48.2405]], "positions": [[1.253531, 1.483704, 47.853068], [1.339058, 1.582951, 7.994732], [1.348334, 1.560562, 16.277878], [4.294497, 1.372496, 8.270704], [4.314879, 1.39243, 16.619812], [1.634977, 4.464473, 47.894947], [1.549503, 4.471504, 8.267368], [1.528222, 4.449071, 16.467513], [4.504942, 4.261049, 8.54334], [4.482833, 4.268372, 16.81096], [0.261544, 0.167896, 2.09066], [0.161336, 0.234651, 10.336295], [0.241709, 0.144188, 18.62569], [2.571983, 2.864605, 2.096224], [2.685296, 2.762743, 10.336295], [2.593089, 2.861395, 18.618489], [1.35134, 1.550679, 4.435581], [1.339058, 1.582951, 12.677858], [1.366338, 1.583541, 21.002429], [4.317061, 1.397712, 4.058936], [4.294497, 1.372496, 12.401886], [4.257355, 1.306397, 20.495599], [1.500781, 4.433483, 4.254104], [1.549503, 4.471504, 12.405222], [1.684323, 4.585329, 20.991628], [4.467826, 4.286474, 3.883877], [4.504942, 4.261049, 12.12925], [4.607528, 4.191861, 20.38144], [5.645873, 5.634138, 6.215416], [5.682664, 5.609349, 14.470813], [3.180801, 3.056414, 6.211106], [3.158704, 3.081257, 14.470813], [3.356312, 2.776372, 22.671343], [-0.016185, 0.026393, 0.051227], [0.0, 0.0, 8.269036], [0.00244, -0.022167, 16.549304], [2.922, 2.922, 8.269036], [2.904349, 2.922438, 16.541281], [-0.00111, -0.013102, 4.161911], [0.0, 0.0, 12.403554], [-0.00096, 0.015321, 20.719795], [2.900724, 2.919715, 4.133828], [2.922, 2.922, 12.403554], [2.964835, 2.945974, 20.685091], [2.946771, 5.794879, 2.089044], [2.949366, -0.027577, 10.336295], [2.944656, -0.041794, 18.614888], [0.00415, 2.843607, 2.169687], [0.038569, 2.882416, 10.336295], [-0.003969, 2.822245, 18.559538], [2.898862, 0.02525, 6.209517], [2.894634, 0.027577, 14.470813], [5.808512, 2.965799, 6.214983], [5.805431, 2.961584, 14.470813], [5.880333, 3.091542, 22.779535], [1.305361, 1.581515, 24.347965], [1.208156, 1.614047, 32.171461], [1.200463, 1.566865, 40.009938], [4.222596, 1.209066, 24.999429], [4.183538, 1.148371, 32.935473], [4.17619, 1.104413, 40.777771], [4.20242, 1.240975, 0.175301], [1.685227, 4.652092, 24.315733], [1.638191, 4.582287, 32.16011], [1.629159, 4.534189, 40.001738], [4.623799, 4.201361, 25.037069], [4.613572, 4.116612, 32.924123], [4.601384, 4.071637, 40.761524], [4.68923, 4.137896, 0.326556], [0.524843, 0.13619, 26.584371], [0.522267, 0.096105, 34.434225], [0.51623, 0.047586, 42.25784], [2.354408, 3.110543, 26.636942], [2.336343, 3.051152, 34.504266], [2.320832, 3.001302, 42.341244], [1.181182, 1.713057, 28.977256], [1.169554, 1.659495, 36.838342], [1.164097, 1.601038, 44.68773], [4.108731, 1.145842, 28.203856], [4.097351, 1.094377, 36.080284], [4.084415, 1.0409, 43.935287], [1.734668, 4.644283, 29.006791], [1.715468, 4.590944, 36.861653], [1.715858, 4.551266, 44.68357], [4.667123, 4.064828, 28.240631], [4.643265, 4.025827, 36.103595], [4.638199, 3.966565, 43.904582], [5.376222, 5.737846, 22.735258], [5.299881, 5.636487, 30.654426], [5.290553, 5.589216, 38.507712], [5.282184, 5.496573, 46.272318], [3.48613, 2.679721, 30.583321], [3.476476, 2.634169, 38.437672], [3.450537, 2.64059, 46.276185], [0.039752, -0.032619, 24.678067], [-0.011136, -0.056671, 32.547792], [-0.01769, -0.102835, 40.380736], [2.917243, 2.922875, 24.673506], [2.910864, 2.865329, 32.547792], [2.900627, 2.818825, 40.387457], [2.976853, 2.96274, 0.062553], [-0.003758, -0.030539, 28.609181], [-0.01559, -0.079339, 36.470969], [-0.013895, -0.15052, 44.270375], [2.922312, 2.89678, 28.608914], [2.90641, 2.842661, 36.470969], [2.894653, 2.810797, 44.308981], [2.966756, 5.604687, 26.60287], [2.955647, 5.541631, 34.48178], [2.953234, 5.492109, 42.314446], [5.815856, 2.646609, 26.59595], [5.798006, 2.59576, 34.477664], [5.78847, 2.546885, 42.304482], [2.898791, 0.228392, 22.822541], [2.864188, 0.192959, 30.606369], [2.857172, 0.14369, 38.460157], [2.868405, 0.13598, 46.271076], [0.026631, 3.137737, 30.604132], [0.014814, 3.089562, 38.464274], [-0.009206, 2.993631, 46.307276]]}}, "run_times": ["r²SCAN relaxation of a strained layer in the DFT code, 4 runs (20 atoms): 49 to 240 s each on 16 vCPUs (AMD EPYC, Intel Xeon).", "r²SCAN bands and permittivity of a strained layer in the DFT code, 2 runs (20 atoms): 123 to 233 s each on 16 vCPUs (AMD EPYC, Intel Xeon).", "r²SCAN, HSE06, dielectric-dependent hybrid and spin–orbit levels of a strained layer in the DFT code, 2 runs (20 atoms): 190 to 259 s each on 16 vCPUs (AMD EPYC).", "r²SCAN relaxation of the superlattice (120 atoms): 267 s on 16 vCPUs (AMD EPYC)."]}